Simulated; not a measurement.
{"formula": "Tm", "space_group": "P6_3/mmc", "property": "relaxed structure and ground state", "method": {"name": "vdW-DF2", "program": "VASP 6.6.1", "in_general": "The crystal is relaxed with density functional theory in VASP, a plane-wave PAW code, using vdW-DF2, a nonlocal van der Waals functional, with spin. DFT starts from a learned potential's guess (PET-MAD or PET-OMat) where that lies near the starting structure, and from the starting structure too where the guess goes far. A few collinear magnetic orders are tried wherever a moment survives, and the relaxation keeps the starting symmetry unless such an order lowers it. All this is at 0 K, for perfectly ordered crystals, without zero-point energy, spin–orbit coupling or a Hubbard U. VASP gives the energies, forces and stresses, and our own optimiser moves the atoms and the cell, with the stress corrected for the finite cutoff.", "caveats": ["Holding 4f in the core can leave false steps in formation energy against La and Lu, which keep it in the valence. We haven't measured them in vdW-DF2. A frozen 4f shell overstates the lanthanides' contraction. In our r²SCAN tests against measured cells, insulators' volumes were typically 2% too large with Pr or Nd and 1 to 2% too small with Dy to Tm, against 0.5% too large with Y, La or Lu.", "Our PAW files hold the 4f electrons of Tm in the core, as those of a trivalent ion, so its 4f moments and levels are left out unless a method treats that shell by name."]}, "notes": ["Tm is calculated as trivalent, with its 4f electrons held in the core, so their moment and levels are left out.", "Holding 4f in the core can leave false steps in formation energy against La and Lu, which keep it in the valence. We haven't measured them in vdW-DF2. A frozen 4f shell overstates the lanthanides' contraction. In our r²SCAN tests against measured cells, insulators' volumes were typically 2% too large with Pr or Nd and 1 to 2% too small with Dy to Tm, against 0.5% too large with Y, La or Lu."], "values": {"volume_Å3_per_atom": 31.51, "density_g_per_cm3": 8.9, "formation_energy_eV_per_atom": 0.0, "band_gap_eV": 0.0, "magnetic_order_without_4f_moments": "none"}, "structure": {"cell": {"a": 3.603, "c": 5.604}, "sites": [["Tm", "2c", "1/3", "2/3", 0.25]], "relaxed_in": "vdW-DF2", "starting_structure": "a measured one from the Crystallography Open Database", "before_relaxation": {"space_group": "P6_3/mmc", "cell": {"a": 3.543, "c": 5.571}, "sites": [["Tm", "2c", "1/3", "2/3", 0.25]]}}, "measured": ["Measured at an unlisted temperature: a = 3.543 Å and c = 5.571 Å (Harris and Raynor, Journal of the Less-Common Metals 17, 336, 1969; COD 1540058). The relaxed volume is 4.0% larger."], "notes_on_the_results": {"notes": ["Relaxed Tm: space group P6_3/mmc, 2 atoms in the primitive cell, 31.51 Å³ per atom, 8.90 g/cm³", "Neighbours: Tm has 12 Tm (6 at 3.49 and 6 at 3.60 Å) [anticuboctahedron].", "Formation energy: 0.000 eV per atom, from hcp Tm (space group P6_3/mmc).", "Magnetism: no moments. No lower state came from starting with parallel or opposed spins. Tm's 4f moment is left out, since its 4f electrons are held in the core.", "Band gap (vdW-DF2): none, so it is a metal. The density of states at the Fermi level, averaged over about 0.1 eV, is 1.79 per eV per atom."]}, "run_times": {"this_calculation": ["VASP, vdW-DF2 single point, 7 runs (light settings): from 6 s (2 atoms, 847 k-points) to 84 s (2 atoms, 847 k-points, spin-polarised) on 16 vCPUs, summing to 3.1 min.", "The learned potential PET-OMat, finite-difference Hessian to precondition DFT's relaxation, 2 runs (2 atoms): 12 to 13 s each on 4 vCPUs (AMD EPYC).", "VASP, vdW-DF2 relaxation, 2 runs (2 atoms): 30 s (847 k-points, 3 steps) and 35 s (2,250 k-points, 4 steps) on 16 vCPUs (AMD EPYC).", "VASP, vdW-DF2 single point with band energies (2 atoms, 847 k-points, bands at 174 k-points): 13 s on 16 vCPUs (AMD EPYC).", "Together these used 72 vCPU-minutes."]}}